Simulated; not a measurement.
{"film": "amorphous InGaZnO₄", "defect": "one added H", "method": "Plane-wave PAW DFT in VASP 6.6.1, with the potentials In_d, Ga_d_GW, Zn, O and H, at 450 eV, in a periodic amorphous cell of about 72 metal atoms, made self-consistent at the one k-point (¼, ¼, ¼). Each run begins with a rough one in PBEsol, which in a charged cell gives a BRMIX warning, as it starts from neutral atoms. Every run is a single point at a structure that r²SCAN relaxed in our DFT code, in a cell that a learned potential had quenched. A defect's structure is a minimum from a search about one site. It needn't be the lowest there, nor its charge the stable one. The cell has one defect for about 100 O, and a uniform background cancels any charge. Its O are matched to the perfect film's by the least movement, which also names any vacant site, and a distance from the defect is from the nearest of that site and its H. The O K edge is the absorption of X-rays by one O's 1s electron, in the dipole approximation, as the mean of three polarisations. The cell is made self-consistent, without spin, with a whole 1s electron or half of one taken from that O and from the cell, in the meta-GGA r²SCAN or LAK. With that density held, the empty levels are found at four special k-points. A line's energy is its level, plus the cost in total energy of the whole hole in the same functional, plus one constant for each method, which puts crystalline ZnO's highest peak at 537.6 eV, the median of seven published spectra, which span 1.1 eV. Lines are Gaussians, 1 eV wide at half height, and there are no vibrations or excitations of a second electron. Everything is for 528 to 548 eV. The edge is where the cross-section first reaches 0.25 Mb, the mean energy is weighted by it, and a peak is a maximum that stands out by 3% of the highest. An initial-state shift is the depth of r²SCAN's 1s level with no hole, less the mean in the perfect cell. For that, the levels of the half of the atoms that lie furthest from the defect are aligned with the perfect cell's. The O is the hydroxyl's, or at a vacancy the one within 4 Å whose level the vacancy changes most, up or down. It's compared with the O at the same site of the perfect film. A film's spectrum would be the mean over all its O. The initial-state shifts aren't corrected for the charged defect's periodic images or background. In, Ga and Zn count as bonded to O within 2.65, 2.35 and 2.5 Å, and to H within 2.45, 2.2 and 2.25, and H to O within 1.3.", "film's_making": "The film is modelled by 8 cubic, periodic and stoichiometric cells of 168 atoms, with no surface and no hydrogen of their own. A learned potential cooled each from a melt, at 10 K/ps from 1,900 to 700 K, at no pressure. r²SCAN relaxed the cells to zero pressure, though a cube keeps a shear stress of about 1 GPa, and aged them: it put a vacancy (neutral, and +2) or a proton at each O, or a hydride beside each metal atom, relaxed, undid that and relaxed again, and kept any form that was over 0.04 eV lower with no O–O or metal–metal bond. A wider search can still find lower ones. A sputtered or ALD film isn't made so, and its structure may differ.", "known_errors": "At three sites in r²SCAN with a whole hole, a 3×3×3 mesh in place of the four k-points changed the cross-section by 1% on average, and moved the edge and peaks by at most 0.1 eV, though a faint peak can come or go. No larger cell was tried, and no second code has repeated a spectrum.", "lab_check": "Six measured peaks of crystalline β-Ga₂O₃, In₂O₃ and Mg(OH)₂ were compared with our nearest ones. On the scale that we had fixed beforehand, from the highest peaks of ZnO and MgO, r²SCAN's with a whole hole were 1.0 eV off on average, or 30% of the peaks' spacing, which misses our bar of 15%. That matched different peaks of MgO, so after seeing the spectra we set the scale here on ZnO alone. On it the miss is 0.5 eV (15%) with a whole hole in either functional, which is no fresh test. Half a hole does as well on the oxides, but gives no separate first peak in the hydroxide. The heights weren't checked, and we found no measured spectrum of a film like these or of a defect.", "series": "O K edges: added H atoms in amorphous InGaZnO₄", "cell": {"name": "cell 7, site 145", "atoms_with_no_defect": "In24 Ga24 Zn24 O96", "side_Å": 12.85, "film's_density_g/cm³": 5.84}, "charge": "+1", "hydrogen_is": "a hydroxyl", "atoms_within_4_Å_of_the_defect_or_described_below,_by_their_numbers_in_this_cell,_xyz_in_Å": "H 168: 0.00 0.00 0.00; O 157: -0.57 0.30 0.75; O 107: 1.06 -0.57 -1.40; Zn 58: -2.16 0.33 -0.53; O 109: -0.88 1.49 -1.87; In 15: 2.42 -0.88 0.25; Ga 35: -0.59 -1.20 2.32; In 16: 0.66 1.87 1.95; O 138: 1.05 -2.18 1.51; Ga 44: 0.90 0.94 -2.55; O 152: 2.41 1.32 0.83; O 108: -1.96 -1.33 -1.65; O 145: -1.84 -2.16 1.20; Zn 49: -0.32 -2.00 -2.46; O 81: 0.62 0.09 3.16; O 79: 1.58 2.63 -1.85; In 12: -1.10 3.32 -0.90; Ga 45: -2.19 -2.88 -0.52; O 116: -0.01 3.59 0.84; Zn 67: 0.94 -3.66 0.13; O 98: -2.00 -0.21 3.24; O 75: -0.54 -3.62 -1.22; Ga 43: 2.82 2.67 -0.43; O 101: -3.80 0.32 0.91; Zn 52: -2.85 1.35 2.35; O 131: 2.55 -2.95 -0.80", "about_this_form": ["A wider search in r²SCAN has since found a lower form at this site and charge."], "O": "atom 157", "is": "a hydroxyl's O", "neighbours_(and_how_many_O_each_metal_has)": "Zn at 2.04 Å (5 O), Ga at 2.17 Å (6 O), In at 2.32 Å (6 O); H at 0.986 Å", "from_the_defect_Å": 0.99, "in_the_perfect_film": "Zn at 1.86 Å (4 O), Ga at 2.03 Å (6 O), Zn at 2.11 Å (5 O), In at 2.24 Å (6 O)", "moved_from_there_Å": 0.35, "initial-state_shift_in_r²SCAN_eV": 0.76, "of_which_the_change_from_the_perfect_film_eV": 1.02, "absorption_in_the_perfect_film": {"cross-section_in_Mb_at_every_0.5_eV_from_528_eV": {"r²SCAN, whole hole": "0.00 0.00 0.00 0.00 0.00 0.01 0.05 0.10 0.18 0.34 0.56 0.73 0.84 1.03 1.11 0.91 0.69 0.64 0.75 0.85 0.85 0.84 0.80 0.74 0.70 0.62 0.58 0.56 0.49 0.40 0.35 0.34 0.34 0.32 0.30 0.27 0.25 0.26 0.30 0.33 0.33", "r²SCAN, half a hole": "0.00 0.00 0.00 0.00 0.02 0.05 0.08 0.13 0.22 0.34 0.44 0.57 0.85 1.13 1.12 0.89 0.70 0.73 0.87 0.98 1.02 0.98 0.94 1.00 0.95 0.85 0.81 0.72 0.60 0.51 0.47 0.47 0.44 0.41 0.35 0.31 0.31 0.34 0.37 0.38 0.34", "LAK, whole hole": "0.00 0.00 0.00 0.00 0.00 0.02 0.06 0.11 0.20 0.38 0.60 0.72 0.81 1.01 1.05 0.83 0.65 0.63 0.74 0.80 0.77 0.79 0.77 0.72 0.68 0.60 0.56 0.55 0.49 0.41 0.35 0.33 0.33 0.31 0.29 0.26 0.24 0.26 0.29 0.33 0.33"}, "peaks_in_eV_(and_Mb)": {"r²SCAN, whole hole": "534.9 (1.11), 537.6 (0.85)", "r²SCAN, half a hole": "534.7 (1.17), 538.0 (1.02), 539.6 (1.00), 547.3 (0.38)", "LAK, whole hole": "534.8 (1.07), 537.4 (0.80)"}, "edge_eV": {"r²SCAN, whole hole": 532.26, "r²SCAN, half a hole": 532.12, "LAK, whole hole": 532.17}, "mean_energy_eV": {"r²SCAN, whole hole": 538.55, "r²SCAN, half a hole": 538.88, "LAK, whole hole": 538.53}}, "absorption_with_the_defect": {"cross-section_in_Mb_at_every_0.5_eV_from_528_eV": {"r²SCAN, whole hole": "0.00 0.00 0.00 0.00 0.00 0.00 0.00 0.00 0.01 0.04 0.10 0.21 0.40 0.62 0.77 0.82 1.01 1.30 1.39 1.17 0.88 0.84 1.01 1.17 1.19 1.02 0.76 0.61 0.55 0.48 0.44 0.39 0.33 0.30 0.29 0.27 0.22 0.20 0.20 0.21 0.22", "r²SCAN, half a hole": "0.00 0.00 0.00 0.00 0.00 0.00 0.00 0.01 0.03 0.06 0.12 0.22 0.36 0.51 0.61 0.70 0.80 0.86 0.94 0.94 0.86 0.87 0.98 1.25 1.59 1.66 1.40 1.06 0.86 0.76 0.64 0.52 0.46 0.44 0.40 0.33 0.28 0.27 0.26 0.25 0.27", "LAK, whole hole": "0.00 0.00 0.00 0.00 0.00 0.00 0.00 0.00 0.01 0.03 0.09 0.18 0.36 0.59 0.77 0.82 1.00 1.31 1.40 1.20 0.89 0.79 0.92 1.08 1.14 1.03 0.79 0.61 0.55 0.49 0.43 0.40 0.34 0.30 0.28 0.27 0.24 0.20 0.20 0.21 0.22"}, "peaks_in_eV_(and_Mb)": {"r²SCAN, whole hole": "536.9 (1.39), 539.8 (1.21)", "r²SCAN, half a hole": "537.2 (0.96), 540.3 (1.68)", "LAK, whole hole": "536.9 (1.41), 539.9 (1.14)"}, "edge_eV": {"r²SCAN, whole hole": 533.64, "r²SCAN, half a hole": 533.6, "LAK, whole hole": 533.72}, "mean_energy_eV": {"r²SCAN, whole hole": 539.13, "r²SCAN, half a hole": 539.85, "LAK, whole hole": 539.17}}, "change_from_the_perfect_film_eV": {"edge": {"r²SCAN, whole hole": 1.37, "r²SCAN, half a hole": 1.49, "LAK, whole hole": 1.54}, "mean energy": {"r²SCAN, whole hole": 0.58, "r²SCAN, half a hole": 0.97, "LAK, whole hole": 0.64}}, "run_times": ["r²SCAN ground state, with core levels and field gradients, in VASP, 2 runs (168 to 169 atoms): 541 to 958 s each on 16 vCPUs (AMD EPYC).", "r²SCAN single point with a core hole, and its absorption at that density, in VASP, 2 runs (168 to 169 atoms): 1,379 to 1,892 s each on 16 vCPUs (AMD EPYC, Intel Xeon).", "r²SCAN single point with half a core hole, and its absorption at that density, in VASP, 2 runs (168 to 169 atoms): 2,608 to 2,946 s each on 16 vCPUs (Intel Xeon).", "LAK single point with a core hole, and its absorption at that density, in VASP, 2 runs (168 to 169 atoms): 2,215 to 3,120 s each on 16 vCPUs (AMD EPYC, Intel Xeon).", "LAK ground state, with core levels and field gradients, in VASP, 2 runs (168 to 169 atoms): 879 to 1,025 s each on 16 vCPUs (AMD EPYC)."]}